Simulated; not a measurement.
{"formula": "GeSiO4", "space_group": "P3_121", "property": "second-order optical susceptibility", "method": {"name": "r²SCAN perturbation theory to third order, for the electrons at low frequency with the ions held", "program": "The DFT code, with our own scripts for the figures over directions", "known_error": "In our tests on 17 crystals with gaps over 1.5 eV in r²SCAN, a main entry was typically 15% from the one measured with infrared light and at worst 3 times it, in NaNO₂, and small entries were far rougher."}, "notes": ["The response has local fields but no excitons, and keeps r²SCAN's own gap, which is about 5.3 eV on its k-mesh, though a mesh can miss the band edges.", "d is half of χ⁽²⁾, in Voigt's notation with x along a and z along c. Symmetry, and Kleinman's at low frequency, gives the entries that aren't listed, and all change sign in the inverted crystal.", "A powder's d is Kurtz and Perry's root mean square over orientations, which ignores phase matching. The largest d is a size, without its sign.", "Miller's ratio is the powder's d over the cube of the mean linear susceptibility.", "The remaining notes are on the crystal's structure and ground state.", "The gap in r²SCAN is typically 20 to 30% too narrow, by our tests."], "structure": {"cell": {"a": 4.95, "c": 11.063}, "sites": [["Ge", "3a", 0.4577, 0, "1/3"], ["Si", "3b", 0.4588, 0, "5/6"], ["O", "6c", 0.1063, 0.7015, 0.2791], ["O", "6c", 0.1254, 0.7195, 0.7867]], "relaxed_in": "r²SCAN", "starting_structure": "an ordered model of a disordered alloy, made by putting other elements into a structure from the Materials Project or the Crystallography Open Database and relaxing it with the learned potential PET-OMat"}, "values": {"powder_d_pm_per_V": 0.64, "largest_d_with_pump_and_harmonic_polarised_alike_pm_per_V": 0.92, "light_polarised_for_that_d": "along a", "d_pm_per_V": {"d11": 0.92}, "refractive_indices_for_light_polarised": {"across c": 1.617, "along c": 1.633}, "miller_ratio_pm_per_V": 0.147}, "ground_state": {"method": "r²SCAN", "program": "dft", "energy_above_hull_meV_per_atom": 41, "magnetic_order": "none"}, "run_times": {"this_property": ["r²SCAN DFPT Raman tensors and χ⁽²⁾ with their ground state (18 atoms, 32 k-points, 32-point k-mesh for the density and further k-points of its own for the field's response): 29 s on 16 vCPUs (AMD EPYC)."]}}